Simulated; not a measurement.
{"formula": "Hf2Ti3Zn3", "space_group": "Pmmm", "property": "orbital make-up of the electronic states", "method": {"name": "r²SCAN, with Löwdin's projections of the states", "program": "our DFT code", "known_error": "In our tests on 61 crystals, our DFT code and VASP agreed within 0.05 eV on a centre and 1 point on a share nine times in ten, but another choice of orbitals often changes a share by 10 to 60% of itself, and typically moves a centre by 0.1 eV, or by 0.3 for an early metal's d and 0.7 for a metal's p."}, "notes": ["Our DFT code projects the states on free atoms' orbitals, made orthogonal by Löwdin's method, and our own script averages over energy, so counts and shares are approximate.", "A shell's centre is the mean energy of the middle 80% of its filled states, over all its element's atoms, and its marks are the means around their 10% and 90% points. Its count includes its share of the bonds, so a formally empty shell has one too.", "In our tests against measurement (in arXiv:1505.05245 and arXiv:2007.11150), r²SCAN put the d states of Zn and Cd 1.6 to 3.2 eV too high.", "Energies are from the Fermi level, and states are counted down to −17 eV. A shell may have gaps between its marks, so its centre is a mean and needn't be a level. Weight in a distant band can pull a mark far out, and the centre too.", "Densities of states are of both spins, and are converged to about 5%, except beside narrow peaks and in dips. Those at the Fermi level are averaged over about 0.1 eV, so beside a steep edge they take in its tail.", "The rest of the states lies in shells that aren't named, such as most elements' outer s, or in no orbital, as between the atoms. Most metals' empty p shells aren't projected on, so their neighbours' counts and shares take in part of that weight.", "These states are calculated without spin–orbit coupling, which would split Hf 5d.", "The remaining notes are on the crystal's structure and ground state.", "r²SCAN can give a metal moments that are too large, or that the real one lacks, and can choose the wrong order."], "structure": {"cell": {"a": 4.117, "b": 4.139, "c": 8.051}, "sites": [["Hf", "2q", 0, 0, 0.2535], ["Ti", "1e", 0, 0.5, 0], ["Ti", "2t", 0.5, 0.5, 0.2607], ["Zn", "1b", 0.5, 0, 0], ["Zn", "1d", 0.5, 0, 0.5], ["Zn", "1g", 0, 0.5, 0.5]], "relaxed_in": "r²SCAN", "starting_structure": "a calculated one from the Alexandria database"}, "values": {"filled_shells": {"Hf 5d": {"electrons_per_atom": 3.6, "centre_eV": -1.72, "lower_mark_eV": -4.7, "upper_mark_eV": -0.4}, "Ti 3d": {"electrons_per_atom": 3.0, "centre_eV": -1.18, "lower_mark_eV": -3.3, "upper_mark_eV": -0.3}, "Zn 3d": {"electrons_per_atom": 9.9, "centre_eV": -7.16, "lower_mark_eV": -7.5, "upper_mark_eV": -6.9}}, "states_at_the_fermi_level_per_eV_per_atom": 0.61, "mean_states_per_eV_per_atom_in_ranges_from_the_fermi_level": {"−1.5 to 0 eV": 1.01, "−0.3 to 0 eV": 0.69, "0 to 0.3 eV": 0.68, "0 to 1.5 eV": 0.78}, "shares_at_the_fermi_level_percent": {"Ti 3d": 50, "Hf 5d": 32, "Zn 3d": 1, "the rest": 18}, "states_at_the_fermi_level_per_eV_per_atom_of_its_element": {"Hf 5d": 0.78, "Ti 3d": 0.81, "Zn 3d": 0.014}}, "ground_state": {"method": "r²SCAN", "program": "our DFT code", "energy_above_hull_meV_per_atom": 56, "magnetic_order": "antiferromagnetic"}, "notes_on_the_results": {"notes": ["Within 1.5 eV of the Fermi level the density of states, per eV and atom and averaged over about 0.1 eV, is highest (1.36) at −0.95 eV. It stays above half of that from −1.68 to −0.12 eV, which reaches beyond those 1.5 eV. Within 1.5 eV of the Fermi level it is lowest (0.59) at +0.50 eV."]}, "run_times": {"this_property": ["Our DFT code, r²SCAN single point with density of states (16 atoms, 225 k-points, 1,024-point k-mesh for the density of states, spin-polarised): 77 s on 16 vCPUs (AMD EPYC)."]}}